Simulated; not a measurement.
{"formula": "Fr2NaYbAt6", "space_group": "Fm-3m", "property": "electric field gradients and quadrupole couplings", "method": {"name": "r²SCAN+rVV10", "program": "dft", "known_error": "In our tests on 74 crystals, none a known magnet or with a U, 83 quadrupole couplings lay typically 10% from the measured ones, but small ones can be far off, and in four salts with nearly degenerate d orbitals Fe's Mössbauer splittings were mostly 1.6 to 3 times too large."}, "notes": ["The gradients are for atoms at rest. Vzz is the tensor's principal value of largest size. A coupling is the size of eQVzz/h, for the isotope's tabulated quadrupole moment Q (Stone, IAEA, INDC(NDS)-0833, 2021).", "Spin–orbit coupling is left out, which can move the gradients at and beside Yb and At. In our tests it moved some heavy elements' by next to nothing, and Bi's in Bi₂Se₃ by over half.", "We haven't compared a gradient at Fr and At with measurement, so the known error doesn't cover it.", "The remaining notes are on the crystal's structure and ground state.", "Nearly all the compounds of At and Fr from which the hull is built are copies of like elements' compounds, so a missing competing phase is likelier than usual.", "r²SCAN binds trivalent Yb too weakly, by about 0.6 eV for each Yb atom beyond its usual error, and divalent YbCl₂ by 0.4, in our tests against measurement. It also puts Yb's filled 4f levels too high, which narrows the gap of a compound of divalent Yb or closes it. Spin–orbit coupling, left out unless a result names it, is strong in At. In our r²SCAN tests it raised four astatides' formation energies by 0.2 eV per At atom, lowered KAtF₄'s by as much, and narrowed the astatides' gaps by up to 0.9 eV.", "r²SCAN+rVV10 can give a metal moments that are too large, or that the real one lacks, and can choose the wrong order."], "caution": "Some of these results are doubtful; see the notes after them.", "structure": {"cell": {"a": 12.42}, "sites": [["Fr", "8c", 0.25, 0.25, 0.25], ["Na", "4a", 0, 0, 0], ["Yb", "4b", 0.5, 0.5, 0.5], ["At", "24e", 0.2521, 0, 0]], "relaxed_in": "r²SCAN+rVV10", "starting_structure": "a guess, made by putting other elements into another crystal's structure, with its cell estimated from like compounds, by learned potentials and a fit to DFT's volumes"}, "values": {"sites": {"Fr": {"Vzz_1e21_V_per_m2": -0.03}, "Na": {"Vzz_1e21_V_per_m2": 0.09, "asymmetry": 0.0, "isotope": "23Na", "quadrupole_coupling_size_MHz": 0.223, "highest_NQR_line_MHz": 0.111}, "Yb": {"Vzz_1e21_V_per_m2": null}, "At": {"Vzz_1e21_V_per_m2": 31.8, "asymmetry": 0.0, "Vzz_axis": "along ⟨100⟩ (along its bonds to Na and Yb)"}}}, "ground_state": {"method": "r²SCAN+rVV10", "program": "dft", "energy_above_hull_meV_per_atom": 24, "magnetic_order": "ferromagnetic", "kind_of_order_is_decided_in_this_method": false}, "notes_on_the_results": {"notes": ["In 10²¹ V/m², Vzz comes out as +26.6 (asymmetry 0.00) at Yb. That isn't given as a value, since the f shell may be partly filled, and this calculation can't be relied on for which of its orbitals are filled.", "Among the atoms of At, Vzz lies along 3 different directions.", "By Löwdin's projections, At's p orbital along the axis of Vzz holds 1.74 electrons, and the two across it 1.85 each on average. These counts move charge from anions to cations, so they compare only between sites with like neighbours, and to about 0.03 electron. In our tests an imbalance of under 0.2 electron followed the gradient poorly.", "At Fr and Na, a coarser mesh of k-points may change the gradient by up to a quarter, or by 0.04 × 10²¹ V/m² where it is small.", "At Fr the asymmetry comes out as 0.00. Only Vzz is given as a value, and it shows only that the gradient is near zero, since in a metal so small a one may be mostly the k-mesh's noise.", "The gradients are those of the magnetic state, whose order, uneven filling of the orbitals or slight distortion can give a site a gradient or an asymmetry that the structure's symmetry forbids. Where it makes a site's atoms differ, the largest is given. Vzz runs from +18.5 to +31.8 at At. An NQR line leaves out the hyperfine field of that order, which would split it.", "The remaining notes are on the crystal's structure and ground state.", "One compound that might be among its lowest competing phases, Yb₆At₁₃ (structure by analogy, space group P-1, with 38 atoms in its primitive cell), went uncalculated, so the energy above the hull may be too low.", "Spin–orbit coupling takes the ground state's largest spin moment from 0.56 to 0.36 μB."]}, "run_times": {"this_property": ["r²SCAN+rVV10 single point with electric field gradients, 2 runs (20 atoms, spin-polarised): 6.0 min (192 k-points) and 11 min (96 k-points) on 16 vCPUs (Intel Xeon).", "r²SCAN+rVV10 single point (20 atoms, 96 k-points, spin-polarised): 4.8 min on 16 vCPUs (Intel Xeon).", "Together these used 5.8 vCPU-hours."]}}